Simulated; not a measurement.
{"formula": "SrYbZn2O2S2", "space_group": "P3m1", "property": "relaxed structure and formation energy", "method": {"name": "r²SCAN", "program": "dft", "known_error": "On compounds other than oxides and halides in our tests, it missed measured formation enthalpies by 0.06 eV per atom and volumes by 1.6% on average. Its competing phases and elements may have used any of our builds. Put on one zero, their energies agreed within 0.13 meV per atom in nine of ten, but about one magnetic run in fifty ended in another state."}, "notes": ["A learned potential took the relaxation's first steps, and DFT finished it. No distortion of lower symmetry was looked for, except any that an order of spins or orbitals brings, so the crystal may be unstable against one.", "The values with spin–orbit coupling rest on a further run, with no atom moved. All the others leave it out.", "The hull is built from a list of measured and predicted phases of these elements, in the same method. Most of those were relaxed by a learned potential and then loosely by DFT, which in a few left the potential's cell as it was.", "A label such as Zn1 counts that element's sites, in the structure's order.", "Our list of phases has no other structure of this formula, so none was compared.", "r²SCAN binds trivalent Yb too weakly, by about 0.6 eV for each Yb atom beyond its usual error, and divalent YbCl₂ by 0.4, in our tests against measurement."], "caution": "Some of these results are doubtful; see the notes after them.", "values": {"formation_energy_eV_per_atom": -2.047, "energy_above_hull_meV_per_atom": 104, "cohesive_energy_eV_per_atom": 4.34, "band_gap_eV": 0.0, "states_at_fermi_level_per_eV_per_atom": null, "unenhanced_sommerfeld_coefficient_mJ_per_K2_per_mol_of_atoms": null, "density_g_per_cm3": 5.58, "volume_Å3_per_atom": 18.14, "magnetic_order": "none", "formation_energy_with_spin_orbit_eV_per_atom": -2.04, "band_gap_with_spin_orbit_eV": 0.0, "states_at_fermi_level_with_spin_orbit_per_eV_per_atom": null, "dimensions_of_bonding": 3, "is_polar": true, "nearest_neighbours_Å": {"Zn–O": 1.89, "Yb–O": 2.31, "Sr–O": 2.36, "Zn–S": 2.38}, "neighbours": {"Sr": "3 O at 2.36 Å and 3 S at 3.19 Å [SrO₃S₃ octahedron, angles 74 to 108°; 1 more S at 3.63 Å]", "Yb": "3 O at 2.31 Å and 3 S at 3.02 Å [YbO₃S₃ octahedron, angles 79 to 112°; 1 more S at 3.44 Å]", "Zn1 and Zn2": "1 O at 1.89 to 1.91 Å and 3 S at 2.38 Å [ZnOS₃ tetrahedron]", "O1": "1 Zn at 1.91 Å and 3 Yb at 2.31 Å", "O2": "1 Zn at 1.89 Å and 3 Sr at 2.36 Å", "S1": "3 Zn at 2.38 Å and 3 Yb at 3.02 Å", "S2": "3 Zn at 2.38 Å and 3 Sr at 3.19 Å"}, "shortest_distances_of_other_pairs_Å": {"Yb–Zn": 3.39, "Sr–Zn": 3.51, "Sr–Sr": 3.83, "Yb–Yb": 3.83, "Zn–Zn": 3.83}, "lowest_mixture_of_other_formulas": [{"formula": "Yb2O3", "space_group": "Ia-3", "share_of_atoms": 0.312, "formation_energy_eV_per_atom": -3.469, "structure_is_from": "the Materials Project"}, {"formula": "ZnS", "space_group": "F-43m", "share_of_atoms": 0.259, "formation_energy_eV_per_atom": -0.982, "structure_is_from": "the Materials Project"}, {"formula": "SrZnOS", "space_group": "P6_3mc", "share_of_atoms": 0.25, "formation_energy_eV_per_atom": -2.054, "structure_is_from": "OQMD"}, {"formula": "SrS", "space_group": "Fm-3m", "share_of_atoms": 0.116, "formation_energy_eV_per_atom": -2.464, "structure_is_from": "the Materials Project"}, {"formula": "Sr4Zn51", "space_group": "R-3", "share_of_atoms": 0.062, "formation_energy_eV_per_atom": -0.219, "structure_is_from": "the Materials Project"}], "energy_above_that_mixture_meV_per_atom": 104}, "structure": {"cell": {"a": 3.829, "c": 11.428}, "sites": [["Sr", "1a", 0, 0, 0], ["Yb", "1b", "1/3", "2/3", 0.5029], ["Zn", "1c", "2/3", "1/3", 0.2779], ["Zn", "1c", "2/3", "1/3", 0.7611], ["O", "1c", "2/3", "1/3", 0.4446], ["O", "1c", "2/3", "1/3", 0.9267], ["S", "1a", 0, 0, 0.6828], ["S", "1b", "1/3", "2/3", 0.2018]], "relaxed_in": "r²SCAN", "before_relaxation": {"source": "a calculated one from the Open Quantum Materials Database", "space_group": "P3m1", "cell": {"a": 3.822, "c": 11.459}, "sites": [["Sr", "1a", 0, 0, 0], ["Yb", "1b", "1/3", "2/3", 0.4975], ["Zn", "1c", "2/3", "1/3", 0.2772], ["Zn", "1c", "2/3", "1/3", 0.7577], ["O", "1c", "2/3", "1/3", 0.4438], ["O", "1c", "2/3", "1/3", 0.9255], ["S", "1a", 0, 0, 0.6777], ["S", "1b", "1/3", "2/3", 0.1994]]}}, "notes_on_the_results": {"notes": ["Through its 3 O and 3 S, Sr shares edges with 6 Sr and 3 Zn, and corners with 6 Zn. Through its 3 O and 3 S, Yb shares edges with 6 Yb and 3 Zn, and corners with 6 Zn. Through its 1 O and 3 S, Zn1 shares edges with 3 Sr, and corners with 3 Sr, 3 Yb and 6 Zn (Zn–S–Zn 107°). Through its 1 O and 3 S, Zn2 shares edges with 3 Yb, and corners with 3 Sr, 3 Yb and 6 Zn (Zn–S–Zn 107°).", "The formation energy is relative to fcc Sr (ferromagnetic in r²SCAN, unlike the real metal; the moments lower that metal by about 8 meV per Sr atom), fcc Yb, hcp Zn, O₂ molecules and orthorhombic S₈.", "No lower state came from starting with parallel spins. The first, coarse run had moments, which died in the relaxation.", "It has no gap, as the valence and conduction bands overlap, by at least 0.07 eV. r²SCAN puts ytterbium's filled 4f states too high, which often closes a gap. In that functional the crystal's electrons nearly fill whole bands, so the real one may well be a semiconductor.", "With spin–orbit coupling it has no gap, as the valence and conduction bands overlap by at least 0.06 eV. Without it there is none, as they overlap by at least 0.07 eV. The two overlaps come from different k-points, so a change in them needn't all be the coupling's.", "No value is given for the states at the Fermi level or the Sommerfeld coefficient, since the states vary too steeply with energy there for an average to describe them."]}, "run_times": {"relaxation_and_ground_state": ["The learned potential PET-MAD, first guess at the structure, which DFT may not use (8 atoms): 9 s on 4 vCPUs (AMD EPYC).", "r²SCAN single point, 5 runs (8 atoms): from 11 s (225 k-points, light settings) to 53 s (845 k-points) on 4 vCPUs (Intel Xeon), summing to 2.1 min.", "r²SCAN relaxation, 2 runs (8 atoms, 400 k-points, spin-polarised, 6 steps): 19 to 20 s each on 16 vCPUs.", "r²SCAN single point with band energies, 2 runs (8 atoms, 400 k-points): 18 s (bands at 206 k-points) and 37 s (bands at 646 k-points) on 16 vCPUs (Intel Xeon).", "r²SCAN single point with band energies (8 atoms, 400 k-points, bands at 13 k-points): 28 s on 4 vCPUs (Intel Xeon).", "r²SCAN single point with density of states (8 atoms, 144 k-points, 1,152-point k-mesh for the density of states): 37 s on 4 vCPUs (Intel Xeon).", "r²SCAN+SOC single point with density of states (8 atoms, 144 k-points, 1,152-point k-mesh for the density of states): 57 s on 16 vCPUs (Intel Xeon).", "r²SCAN+SOC single point with band energies (8 atoms, 144 k-points, bands at 10 k-points): 16 s on 16 vCPUs (Intel Xeon).", "Together these used 58 vCPU-minutes."]}}